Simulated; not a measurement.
{"formula": "Y6SeO12", "space_group": "R-3", "property": "point defect", "of": {"defect": "Mg on Y's site"}, "method": {"name": "DD-RSH-CAM supercell at one k-point, with the atoms held where r²SCAN left them after a search in PBEsol, and corrected for its size", "program": "VASP 6.6.1, with our DFT code for the band gap and the permittivities, and pydefect 0.10.1 for the correction", "known_error": "Four deep acceptors' levels were 0.4 to 1.2 eV deeper than measured."}, "notes": ["Charges from +1 to −1 were calculated, in a supercell of 76 atoms whose images lie 9.7 Å apart. There, at one mean-value k-point, away from Γ, VASP relaxed nine defect structures with PBEsol, and then, with r²SCAN, the best at each charge that the defect held. A relaxation stops, often at its first step in the second functional, once it is predicted to gain under 4 meV more in the first or 8 meV in the second, and that gain is counted. One that runs out of steps may have up to 50 meV left. The size correction (after Kumagai and Oba) uses a static permittivity of 14.3 to 15.6 by axis.", "This Mg has no valence electron left to give once the defect's charge is −1, so at +1 the further holes are on the host's atoms. Only the nearest neighbours are listed, so longer bonds may be left out.", "In our tests on nine oxides of Zn, Cd or main-group metals, DD-RSH-CAM's gap was always wider than the measured one, by 0.7 eV on average. So this gap may be too wide, and levels may lie nearer one edge or both than is given.", "The remaining notes are on the crystal's structure and ground state.", "The gap in r²SCAN is typically 20 to 30% too narrow, by our tests."], "caution": "Some of these results are doubtful; see the notes after them.", "structure": {"cell": {"a": 9.664, "c": 9.29}, "sites": [["Y", "18f", 0.045, 0.2554, 0.6456], ["Se", "3a", 0, 0, 0], ["O", "18f", 0.0337, 0.2266, 0.4033], ["O", "18f", 0.0436, 0.1772, 0.8925]], "relaxed_in": "r²SCAN", "starting_structure": "a guess, made by putting other elements into another crystal's structure, and relaxing or resizing it with learned potentials"}, "values": {"host_band_gap_eV": 5.42, "stable_charges": [1, -1], "transition_levels": [{"charges": "+1/-1", "above_valence_band_eV": 2.21, "below_conduction_band_eV": 3.22}]}, "ground_state": {"method": "r²SCAN", "program": "our DFT code", "energy_above_hull_meV_per_atom": 8, "magnetic_order": "none"}, "notes_on_the_results": {"notes": ["VASP then ran DD-RSH-CAM on three of the defect's structures and on the perfect cell, with the atoms held. Those are the states that were stable in r²SCAN or might become so, and the hybrid hasn't tested any other charge. The valence-band top is the perfect cell's highest level, moved by r²SCAN's step from its k-point to the true top, and the gap of 5.4 eV is DD-RSH-CAM's by our DFT code. DD-RSH-CAM's share of exact exchange falls from 100% at short range to 25% at long range, which is the inverse of the crystal's electronic permittivity, and is half way between at 0.3 Å.", "As the Fermi level rises through the gap, the defect's charge goes from +1 to −1. (+1/−1) lies 2.21 eV above the valence-band top and 3.22 eV below the conduction-band bottom. It takes more than one electron at once (negative U), and there the charge 0 lies 0.23 eV higher.", "Counting from the valence-band top, the study from r²SCAN's energies, in HSE06's gap of 3.9 eV, has (+1/−1) at 1.16 eV. That puts (+1/−1) 2.75 eV below HSE06's conduction-band bottom.", "At a charge of −1, it has 5 O at 2.01 to 2.48 Å, where Y had 7 O at 2.17 to 2.61 Å (of which 2 O are now 2.82 to 3.08 Å away), and lies 0.3 Å off the site. At a charge of +1, it has 5 O at 1.93 to 2.36 Å, where Y had 7 O at 2.17 to 2.61 Å (of which 2 O are now 3.01 to 3.07 Å away), and lies 0.6 Å off the site, and one O atom has moved 0.8 Å towards the defect's site, and two O have formed a bond of 1.53 Å.", "At a charge of +1, DD-RSH-CAM leaves a force of 1.5 eV/Å, net of any in the perfect cell, on an atom, so that state might gain up to some tenths of an eV by relaxing."]}, "run_times": {"this_property": ["Our DFT code, r²SCAN DFPT permittivity and Born charges with their ground state (19 atoms, 81 k-points, further k-points of its own for the field's response): 16 s on 16 vCPUs (AMD EPYC).", "Our DFT code, RPA@r²SCAN dielectric matrix at one q-point with its ground state (19 atoms, 4 k-points, 1,045 empty bands, 150 eV screening cutoff): 25 s on 16 vCPUs (Intel Xeon).", "Our DFT code, DD-RSH-CAM single point (19 atoms, 54 k-points): 1.8 min on 16 vCPUs (Intel Xeon).", "Our DFT code, DD-RSH-CAM's screened stand-in single point with band energies (19 atoms, 54 k-points, bands at 1 k-point): 55 s on 16 vCPUs (AMD EPYC).", "Our DFT code, r²SCAN single point (19 atoms, 54 k-points): 7 s on 4 vCPUs (Intel Xeon).", "Our DFT code, HSE06 single point with band energies (19 atoms, 54 k-points, bands at 1 k-point): 68 s on 16 vCPUs (Intel Xeon).", "Our DFT code, r²SCAN single point with band energies (19 atoms, 100 k-points, bands at 4 k-points): 12 s on 4 vCPUs (Intel Xeon).", "Our DFT code, r²SCAN DFPT Γ-point phonons, permittivity and Born charges with their ground state (19 atoms, 81 k-points, further k-points of its own for the field's response): 54 s on 16 vCPUs (AMD EPYC).", "pydefect, finite-size charge corrections, 10 runs: 2 to 3 s each on 4 vCPUs, summing to 27 s.", "Its runs, timed or not, include those on the perfect crystal, and the semilocal search for the defect's structures."]}}